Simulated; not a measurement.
{"formula": "IrF5", "space_group": "C2/c", "property": "altermagnetism and spin splitting", "method": {"name": "r²SCAN+rVV10", "program": "dft", "known_error": "Its classing of a given order agreed with a second analysis for all 137 antiferromagnets in our tests, so it is as sure as the calculated order and structure."}, "notes": ["These values belong to the calculated collinear order, which may well not be the real one, and another order would have others.", "In the calculated order, spins are opposed in all of the Ir–Ir pairs at 3.58 Å and in none at 4.79 Å. The real crystal's pattern can be another.", "The values leave out spin–orbit coupling.", "The remaining notes are on the crystal's structure and ground state.", "Without a U, the gap in r²SCAN+rVV10 of a compound with moments on an open d shell can be several times too narrow.", "The magnetic orders were compared without spin–orbit coupling, which is strong on Ir, and can change which is lowest.", "r²SCAN+rVV10 can choose the wrong magnetic order, or give one to a crystal that really has none."], "caution": "The crystal's structure or ground state is in some doubt; see the notes after the results.", "structure": {"cell": {"a": 9.515, "b": 4.793, "c": 7.165, "beta": 112.44}, "sites": [["Ir", "4a", 0, 0, 0], ["F", "4e", 0, 0.1725, 0.25], ["F", "8f", 0.0955, 0.3181, 0.9514], ["F", "8f", 0.1923, 0.1423, 0.6393]], "relaxed_in": "r²SCAN+rVV10", "starting_structure": "a calculated one from the Alexandria database"}, "values": {"is_altermagnet": false, "largest_spin_moment_within_a_sphere_μB": 0.83, "best_other_order_less_best_altermagnet_meV_per_magnetic_atom": -1.4}, "ground_state": {"method": "r²SCAN+rVV10", "program": "dft", "energy_above_hull_meV_per_atom": 36, "magnetic_order": "antiferromagnetic"}, "notes_on_the_results": {"notes": ["It isn't an altermagnet, since a translation takes one spin's atoms to the other's, which makes the two spins' bands the same at every k-point. Of the orders that were searched, the best altermagnet lies 1.4 meV per Ir higher. That compares the best order of each sort on the structure and k-points of the search's rougher runs, and so leaves out what each gains by relaxing.", "The remaining notes are on the crystal's structure and ground state.", "By the formula's charges, its Ir has four 5d electrons, and in an octahedron spin–orbit coupling usually leaves such an ion with no moment (J = 0). So the real crystal may well have no moments on Ir, and no order of them. In our tests K₂OsBr₆ and Ba₂YIrO₆ kept their moments even with the coupling, though both are really non-magnetic (Warzanowski et al., doi:10.1103/PhysRevB.108.125120, 2023; and Hammerath et al., arXiv:1707.06027, 2017)."]}}